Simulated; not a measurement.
{"formula": "Ti3Cr8Al", "space_group": "R3m", "property": "plasma frequency and Fermi velocity", "method": {"name": "r²SCAN", "program": "The DFT code and BoltzTraP2 26.3.1", "known_error": "In our tests on 28 metals, its plasma frequencies missed the measured ones by 13% in the median and were mostly too high, most of all in the magnets Fe and FeSn, at 1.7 and 2.6 times the measured."}, "notes": ["BoltzTraP2 interpolated the bands from 144 irreducible k-points. The sums over the Fermi surface are at 300 K, without spin–orbit coupling. The plasma frequency is Drude's, unscreened. All electrons are taken to have one mean free path λ, which isn't calculated. Correlations that make electrons heavier are left out.", "The remaining notes are on the crystal's structure and ground state.", "r²SCAN puts the magnetic metals Cr, Fe and Co too low in energy beside many of their compounds, so one that has been made can seem unstable, most of all where that element is among its competing phases."], "values": {"plasma_frequency_eV": 3.5, "rms_fermi_velocity_1e5_m_per_s": 2.86, "resistivity_times_mean_free_path_1e-16_ohm_m2": 13.5, "lowest_plasma_frequency_eV": 2.86, "highest_plasma_frequency_eV": 3.78, "resistivity_times_mean_free_path_along_best_axis_1e-16_ohm_m2": 11.7, "resistivity_times_mean_free_path_along_worst_axis_1e-16_ohm_m2": 19.3}, "structure": {"cell": {"a": 4.802, "c": 23.561}, "sites": [["Ti", "3a", 0, 0, 0], ["Ti", "3a", 0, 0, 0.1255], ["Ti", "3a", 0, 0, 0.501], ["Cr", "3a", 0, 0, 0.3137], ["Cr", "3a", 0, 0, 0.812], ["Cr", "9b", 0.167, 0.833, 0.3957], ["Cr", "9b", 0.1671, 0.8329, 0.8966], ["Al", "3a", 0, 0, 0.6255]], "relaxed_in": "r²SCAN", "starting_structure": "a calculated one, made by putting other elements into a structure from the Materials Project or the Crystallography Open Database and relaxing it with the learned potential PET-OMat"}, "ground_state": {"method": "r²SCAN", "program": "dft", "energy_above_hull_meV_per_atom": 202, "magnetic_order": "none"}, "notes_on_the_results": {"notes": ["The plasma frequency is 3.78 eV in the ab plane and 2.86 along c, with a root mean square of 3.50. On their own k-mesh, these sums have 0.75 states per eV and atom at the Fermi level.", "The resistivity times λ is 11.7 × 10⁻¹⁶ Ω m² in the ab plane and 19.3 along c, with a harmonic mean of 13.5."]}, "run_times": {"this_property": ["r²SCAN single point with band energies (12 atoms, 256 k-points, bands at 58 k-points): 30 s on 4 vCPUs (AMD EPYC).", "r²SCAN single point with band energies, 2 runs (12 atoms, 256 k-points): 11 s (bands at 144 k-points) and 28 s (bands at 320 k-points) on 16 vCPUs (AMD EPYC).", "BoltzTraP2, band interpolation and Boltzmann transport, 2 runs (12 atoms): 3 s (10 bands, 58 irreducible k-points) and 3 s (11 bands, 144 irreducible k-points) on 4 vCPUs (AMD EPYC).", "Together these used 13 vCPU-minutes."]}}